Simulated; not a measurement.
{"material": "amorphous Al₂O₃", "defect": "O vacancy", "method": "These results are calculated by density functional theory, in the hybrid HSE06 unless a key names another functional. The film is modelled by 6 periodic cells, with no surface, which were chosen from 8 for a low energy and a wide gap. First the learned potential PET-MAD-S 1.6 quenched them from the melt at about 60 K/ps, with springs to keep hot anions from pairing. r²SCAN then aged each by keeping whichever of over 100 local disturbances lowered it, and r²SCAN+rVV10 relaxed it to zero stress. Plain r²SCAN then relaxed its atoms once more. Each site is a random O atom of a cell. The film only relaxes about the defect, and isn't melted or annealed with it. The search can move the defect by a bond or more, and to another place at each charge. Our plane-wave PAW DFT code relaxed each charge at fixed volume and spin, first in r²SCAN (500 eV) from distorted starts and from the neighbouring charges' structures, and then in HSE06 (450 eV) from the best of those, at the k-point (¼, ¼, ¼), with Γ too for the band edges. Spin–orbit coupling and zero-point motion are left out. Charged cells have Kumagai and Oba's correction, and vertical levels that of Gake et al., both in our own code, with the film's dielectric constants from perturbation theory in r²SCAN, at Γ in one to three of its cells.", "known_error": "In our tests, mostly on vacancies, H and main-group guests in oxides and nitrides, a site's thermodynamic level in HSE06 moved by 0.05 eV in VASP at the same structures (root mean square), by 0.2 in a cell four times as large, and by 0.2 with 60% more starts, which moved a mean of six sites by 0.1. Most hardly moved, and a few by 1 eV or more. Those starts moved HSE06's vertical levels by 0.4 eV, and formation energies in both HSE06 and r²SCAN by 0.2, apart from two sites in Si₃N₄. Where we compared them, HSE06's gaps of such cells lay from about 1.5 eV under measured ones (SiO₂ and AlN) to about 1 over (Nb₂O₅), so whether a level near an edge is in a real film's gap isn't settled.", "check_against_measurements": "In HSE06, eleven vertical levels in amorphous oxides were 0.9 eV from measured absorption, photoemission and detrapping energies (root mean square), which misses our bar of 0.6, though an absorption also has the attraction that these leave out. The error in a change was 1.2 eV, against 2.1 for predicting none. HSE06's thermodynamic levels in two silicate glasses failed against redox potentials in melts: under 80% of pairs were in order, and changes were worse than predicting none. A melt compensates each charge and these cells don't, and the errors follow the defect's charge, by about 1 eV for each unit.", "definitions": "A level is the Fermi level at which two relaxed charges are equal in energy, whatever barrier lies between them. A vertical level keeps the atoms of its first charge, and has no attraction between electron and hole. Each method's edges are its own highest filled and lowest empty levels of the same cell with nothing added. They can be tail states, and they and the film's own traps can lie on the miscoordinated atoms that a fast quench leaves. U is the level at which a charge gains an electron less that at which it loses one. It is given only at sites where every carrier is on or beside the defect, so its mean needn't be the difference of the mean levels. A carrier counts as spread if under about half of it lies in a sphere of 15 atoms' volume. So small a cell can't hold a shallow, hydrogen-like state. A state with no unpaired electron is spin-restricted. Each method has its own state of each charge, which is the lowest that it found, except that one with a spread carrier has to be 0.7 eV lower to count, and one with a carrier trapped elsewhere 0.5 eV. Charges that weren't tried can be lower, as the film itself can trap further carriers. A bond is any contact within 0.45 Å of the covalent radii's sum that no third atom bridges at over 80°. Formation energies have the Fermi level at the method's own valence edge, and exchange atoms with O₂ molecules. They leave out what the glass itself gained, where undoing the defect shows a gain. That as first relaxed is of the vacancy where it was made, with no search. An atom's spin or share is that in its Voronoi cell.", "charges_tried": ["+2", "+1", "0", "−1", "−2"], "site": "4 of 12", "place_angstrom": [2.13, 5.55, 0.95], "bonds_of_the_O_that_was_there_in_r2scan": "Al at 1.71, Al at 1.78, Al at 2.00 Å", "the_host_cells_atoms_by_number_of_bonds_in_r2scan": {"Al": {"4": 21, "5": 19, "6": 4}, "O": {"2": 3, "3": 55, "4": 8}}, "structure_before_relaxing_made_from_the_r2scan_host": {"lattice_angstrom": [[10.424, -0.027, -0.093], [-0.027, 10.313, 0.183], [-0.093, 0.183, 10.787]], "positions_angstrom": {"Al1": [9.85, 7.89, 7.23], "Al2": [8.38, 10.27, 3.46], "Al3": [8.18, 6.14, 5.24], "Al4": [0.93, 5.05, 7.98], "Al5": [5.69, 5.9, 3.45], "Al6": [1.79, 2.8, 6.66], "Al7": [2.08, 7.62, 9.2], "Al8": [0.08, 8.21, 1.06], "Al9": [9.79, 3.28, 1.02], "Al10": [8.71, 2.98, 4.95], "Al11": [10.12, 2.55, 9.22], "Al12": [8.47, 6.77, 2.45], "Al13": [10.08, 0.54, 0.66], "Al14": [3.24, 4.98, 10.33], "Al15": [7.33, 9.26, 1.21], "Al16": [2.07, 2.69, 1.3], "Al17": [3.7, 8.1, 3.71], "Al18": [0.57, 10.31, 8.27], "Al19": [4.55, 8.71, 7.82], "Al20": [1.11, 3.77, 4.0], "Al21": [7.0, 4.53, 1.14], "Al22": [7.27, 2.22, 7.83], "Al23": [0.56, 6.94, 4.16], "Al24": [3.09, 0.66, 7.78], "Al25": [1.94, 8.87, 6.0], "Al26": [5.42, 0.74, 9.89], "Al27": [2.8, 9.81, 0.2], "Al28": [8.32, 0.25, 6.35], "Al29": [4.83, 7.76, 10.85], "Al30": [5.78, 5.76, 9.36], "Al31": [1.36, 9.85, 2.83], "Al32": [8.49, 5.01, 8.98], "Al33": [4.83, 2.98, 2.82], "Al34": [5.96, 4.3, 5.68], "Al35": [7.58, 2.14, 2.01], "Al36": [8.29, 9.9, 9.42], "Al37": [4.92, 10.07, 2.38], "Al38": [0.58, 5.84, 0.12], "Al39": [6.44, 8.54, 5.09], "Al40": [7.16, 7.53, 7.83], "Al41": [3.32, 6.19, 6.44], "Al42": [2.79, 5.4, 2.52], "Al43": [4.75, 3.17, 8.2], "Al44": [2.83, 1.24, 3.98], "O45": [5.56, 4.17, 3.92], "O46": [1.97, 10.01, 4.57], "O47": [4.52, 1.31, 3.33], "O48": [7.72, 4.46, 5.35], "O49": [6.88, 5.97, 2.14], "O50": [10.33, 3.52, 5.09], "O51": [4.58, 10.24, 8.76], "O52": [5.96, 8.41, 6.79], "O53": [3.22, 9.2, 2.4], "O54": [8.24, 1.85, 3.64], "O55": [3.39, 2.39, 7.51], "O56": [9.81, 0.73, 9.14], "O57": [4.82, 5.53, 5.99], "O58": [9.09, 9.28, 0.43], "O59": [5.7, 8.5, 1.32], "O60": [8.51, 8.28, 8.72], "O61": [3.24, 8.37, 10.4], "O62": [0.69, 3.5, 2.28], "O63": [7.19, 5.14, 10.3], "O64": [3.4, 7.29, 7.88], "O65": [0.7, 7.7, 10.39], "O66": [2.95, 3.34, 10.73], "O67": [8.33, 1.98, 6.3], "O68": [3.35, 9.64, 6.79], "O69": [8.52, 3.22, 8.68], "O70": [0.81, 8.07, 2.81], "O71": [9.85, 5.92, 7.98], "O72": [3.28, 3.71, 2.51], "O73": [7.43, 0.41, 7.87], "O74": [9.67, 6.57, 1.18], "O75": [8.33, 7.39, 6.39], "O76": [7.07, 5.76, 8.03], "O77": [0.75, 3.31, 8.11], "O78": [4.43, 4.73, 8.86], "O79": [4.77, 5.8, 0.14], "O80": [2.07, 4.93, 6.65], "O81": [6.86, 10.19, 10.44], "O82": [9.73, 9.74, 6.96], "O83": [2.08, 0.24, 9.22], "O84": [9.32, 6.28, 3.92], "O85": [8.41, 3.87, 1.92], "O86": [8.74, 1.76, 0.73], "O87": [8.11, 8.49, 2.66], "O88": [1.13, 9.77, 0.95], "O89": [5.97, 3.09, 6.9], "O90": [7.7, 9.79, 5.05], "O91": [1.84, 5.76, 9.33], "O92": [1.09, 8.53, 7.98], "O93": [2.3, 2.68, 4.87], "O94": [6.9, 0.36, 2.12], "O95": [0.58, 2.12, 0.19], "O96": [2.08, 1.26, 2.37], "O97": [9.89, 4.59, 10.34], "O98": [0.5, 7.74, 5.73], "O99": [5.18, 9.02, 3.98], "O100": [2.96, 7.53, 5.2], "O101": [1.43, 1.04, 6.93], "O102": [5.89, 2.27, 9.2], "O103": [5.72, 7.63, 9.23], "O104": [1.58, 5.5, 3.81], "O105": [10.02, 0.15, 2.51], "O106": [4.37, 0.39, 0.47], "O107": [6.69, 6.85, 4.54], "O108": [6.06, 3.04, 1.57], "O109": [4.11, 6.49, 2.99]}}, "gap_in_hse06_ev": 5.44, "gap_in_r2scan_ev": 4.34, "levels": [{"charges": "+2/+1", "above_valence_edge_in_hse06_ev": 4.69, "below_conduction_edge_in_hse06_ev": 0.74, "above_valence_edge_in_r2scan_ev": 3.73}, {"charges": "+1/0", "above_valence_edge_in_hse06_ev": 2.91, "below_conduction_edge_in_hse06_ev": 2.53, "above_valence_edge_in_r2scan_ev": 2.02}, {"charges": "0/−1", "above_valence_edge_in_hse06_ev": 5.86, "below_conduction_edge_in_hse06_ev": -0.42, "above_valence_edge_in_r2scan_ev": 4.96, "notes_on_hse06": ["Here it lies above the conduction edge, so charge −1 is at best metastable."]}, {"charges": "−1/−2", "above_valence_edge_in_hse06_ev": 4.69, "below_conduction_edge_in_hse06_ev": 0.74, "above_valence_edge_in_r2scan_ev": 3.94}, {"charges": "+2/0", "above_valence_edge_in_hse06_ev": 3.8, "below_conduction_edge_in_hse06_ev": 1.64, "above_valence_edge_in_r2scan_ev": 2.88}, {"charges": "0/−2", "above_valence_edge_in_hse06_ev": 5.28, "below_conduction_edge_in_hse06_ev": 0.16, "above_valence_edge_in_r2scan_ev": 4.45}], "vertical_levels": [{"from_charge": "+1", "to_charge": "+2", "above_valence_edge_in_hse06_ev": 1.95, "below_conduction_edge_in_hse06_ev": 3.49}, {"from_charge": "+1", "to_charge": "0", "above_valence_edge_in_hse06_ev": 5.53, "below_conduction_edge_in_hse06_ev": -0.09, "notes_on_hse06": ["Here it lies within the conduction band."]}, {"from_charge": "0", "to_charge": "+1", "above_valence_edge_in_hse06_ev": 0.87, "below_conduction_edge_in_hse06_ev": 4.57}, {"from_charge": "−1", "to_charge": "0", "above_valence_edge_in_hse06_ev": 4.29, "below_conduction_edge_in_hse06_ev": 1.14}, {"from_charge": "−2", "to_charge": "−1", "above_valence_edge_in_hse06_ev": 2.89, "below_conduction_edge_in_hse06_ev": 2.54}], "u_by_charge_in_hse06_ev": {"+1": -1.79, "0": 2.96, "−1": -1.17}, "neutral_formation_energy_as_first_relaxed_in_hse06_ev": 5.84, "neutral_formation_energy_as_first_relaxed_in_r2scan_ev": 6.15, "states_in_hse06": [{"charge": "+2", "unpaired_electrons": 0, "lowest_of_the_charges_tried_at_fermi_levels": "below 3.80 eV", "formation_energy_in_hse06_ev": -1.76, "formation_energy_in_r2scan_ev": 0.4, "correction_included_in_hse06_ev": 0.45, "unpaired_electrons_tried_in_either_method": [0], "starts": {"HSE06": 1, "r²SCAN": 12}, "largest_force_ev_per_angstrom": 0.024, "relaxed_positions_of_atoms_that_moved_over_0.15_angstrom": {"Al1": [9.87, 8.09, 7.1], "Al4": [0.92, 4.97, 8.17], "Al5": [5.98, 7.25, 2.87], "Al12": [8.63, 6.72, 2.38], "Al14": [3.36, 4.89, 10.18], "Al16": [2.0, 2.81, 1.42], "Al23": [0.73, 6.92, 4.19], "Al32": [8.35, 4.85, 9.07], "Al33": [4.75, 2.9, 2.67], "Al34": [5.88, 4.36, 5.45], "Al38": [0.09, 5.96, -0.39], "Al41": [3.15, 6.25, 6.44], "Al42": [3.73, 5.09, 3.8], "O45": [5.32, 4.04, 3.84], "O48": [7.65, 4.5, 5.16], "O49": [7.01, 6.06, 2.07], "O57": [4.39, 5.36, 5.61], "O59": [5.78, 8.3, 1.33], "O62": [0.66, 3.67, 2.29], "O66": [2.94, 3.44, 10.89], "O71": [9.86, 5.87, 8.51], "O72": [3.21, 3.73, 2.65], "O74": [9.66, 6.59, 1.0], "O75": [8.47, 7.21, 6.44], "O80": [1.93, 5.04, 6.8], "O84": [9.47, 6.27, 3.86], "O89": [5.96, 3.23, 6.78], "O91": [1.84, 5.72, 9.57], "O97": [9.76, 4.44, 10.41], "O99": [5.27, 8.88, 3.83], "O104": [1.88, 5.51, 4.07], "O109": [4.29, 6.61, 3.03]}}, {"charge": "+1", "unpaired_electrons": 1, "carriers": "on or beside the defect", "formation_energy_in_hse06_ev": 2.93, "formation_energy_in_r2scan_ev": 4.12, "correction_included_in_hse06_ev": 0.07, "atoms_with_most_spin": [{"atom": "Al38", "spin": 0.46, "from_where_the_vacancy_was_made_angstrom": 1.6, "bonds": "O at 1.76, O at 1.83, O at 1.87, O at 2.18 Å"}], "unpaired_electrons_tried_in_either_method": [1], "starts": {"HSE06": 1, "r²SCAN": 20}, "largest_force_ev_per_angstrom": 0.052, "relaxed_positions_of_atoms_that_moved_over_0.15_angstrom": {"Al4": [0.93, 5.0, 8.16], "Al5": [5.9, 7.28, 2.86], "Al7": [2.1, 7.52, 9.31], "Al10": [8.67, 3.05, 4.8], "Al14": [3.43, 4.81, 10.32], "Al16": [1.88, 2.89, 1.46], "Al17": [3.49, 8.21, 3.59], "Al22": [7.29, 2.3, 7.67], "Al23": [0.67, 6.95, 4.29], "Al33": [4.51, 3.04, 2.28], "Al34": [5.8, 4.27, 5.25], "Al37": [4.9, 10.26, 2.33], "Al38": [0.6, 5.67, 0.36], "Al41": [3.11, 6.22, 6.39], "Al42": [3.65, 5.17, 3.78], "Al43": [4.8, 3.16, 7.99], "Al44": [2.81, 1.41, 3.93], "O45": [5.2, 4.1, 3.6], "O46": [2.11, 10.07, 4.49], "O47": [4.43, 1.41, 3.12], "O48": [7.57, 4.5, 5.07], "O49": [6.98, 6.1, 2.1], "O50": [10.26, 3.63, 4.96], "O53": [3.26, 9.33, 2.23], "O57": [4.36, 5.32, 5.53], "O59": [5.79, 8.29, 1.3], "O62": [0.5, 3.66, 2.33], "O65": [0.94, 7.5, 10.69], "O66": [3.31, 3.39, 11.34], "O70": [0.93, 8.12, 2.93], "O72": [2.92, 3.75, 2.87], "O80": [2.0, 4.92, 6.81], "O89": [5.94, 3.2, 6.66], "O91": [1.96, 5.59, 9.55], "O92": [0.96, 8.47, 8.31], "O93": [2.22, 2.66, 5.01], "O96": [1.91, 1.38, 2.42], "O98": [0.58, 7.82, 5.85], "O99": [5.21, 8.95, 3.8], "O102": [5.92, 2.26, 8.99], "O104": [1.81, 5.57, 4.15], "O107": [6.66, 7.0, 4.49], "O108": [6.02, 3.05, 1.35], "O109": [4.2, 6.68, 2.97]}}, {"charge": "0", "unpaired_electrons": 0, "carriers": "on or beside the defect", "lowest_of_the_charges_tried_at_fermi_levels": "above 3.80 eV and below 5.28 eV", "formation_energy_in_hse06_ev": 5.84, "formation_energy_in_r2scan_ev": 6.15, "shortest_new_or_shortened_unbridged_contacts_between_the_films_cations": ["Al38–Al42 at 2.72 Å"], "unpaired_electrons_tried_in_either_method": [0, 2], "starts": {"HSE06": 1, "r²SCAN": 48}, "largest_force_ev_per_angstrom": 0.02, "relaxed_positions_of_atoms_that_moved_over_0.15_angstrom": {"Al14": [3.39, 4.87, 10.16], "Al38": [0.67, 5.79, 0.4], "Al42": [2.59, 5.49, 2.31], "O65": [0.78, 7.6, 10.54], "O91": [1.95, 5.72, 9.45], "O92": [1.04, 8.49, 8.13]}}, {"charge": "−1", "unpaired_electrons": 1, "carriers": "on or beside the defect", "formation_energy_in_hse06_ev": 11.7, "formation_energy_in_r2scan_ev": 11.1, "correction_included_in_hse06_ev": 0.29, "shortest_new_or_shortened_unbridged_contacts_between_the_films_cations": ["Al38–Al42 at 2.68 Å", "Al14–Al42 at 2.80 Å"], "atoms_with_most_spin": [{"atom": "Al14", "spin": 0.22, "from_where_the_vacancy_was_made_angstrom": 2.1, "bonds": "O at 1.72, O at 1.89, O at 1.89, O at 1.97, Al at 2.80 Å"}, {"atom": "Al42", "spin": 0.2, "from_where_the_vacancy_was_made_angstrom": 1.3, "bonds": "O at 1.87, O at 1.89, O at 1.92, Al at 2.68, Al at 2.80 Å"}, {"atom": "Al38", "spin": 0.19, "from_where_the_vacancy_was_made_angstrom": 1.6, "bonds": "O at 1.78, O at 1.84, O at 1.97, O at 2.29, Al at 2.68 Å"}], "unpaired_electrons_tried_in_either_method": [1], "starts": {"HSE06": 1, "r²SCAN": 21}, "largest_force_ev_per_angstrom": 0.035, "relaxed_positions_of_atoms_that_moved_over_0.15_angstrom": {"Al4": [1.02, 5.04, 8.11], "Al14": [3.4, 4.92, 10.43], "Al21": [6.85, 4.64, 1.08], "Al33": [4.68, 3.05, 2.78], "Al38": [0.6, 5.79, 0.43], "Al42": [2.6, 5.48, 2.19], "O62": [0.57, 3.42, 2.31], "O65": [0.77, 7.61, 10.55], "O72": [3.06, 3.71, 2.6], "O74": [9.51, 6.67, 1.2], "O79": [5.09, 5.75, 0.18], "O85": [8.28, 3.9, 1.85], "O91": [1.97, 5.71, 9.48], "O92": [1.04, 8.46, 8.13]}}, {"charge": "−2", "unpaired_electrons": 0, "carriers": "on or beside the defect", "lowest_of_the_charges_tried_at_fermi_levels": "above 5.28 eV", "formation_energy_in_hse06_ev": 16.39, "formation_energy_in_r2scan_ev": 15.04, "correction_included_in_hse06_ev": 1.01, "O_atoms_that_moved_over_1.2_angstrom_and_may_have_moved_the_defect": 1, "shortest_new_or_shortened_unbridged_contacts_between_the_films_cations": ["Al33–Al34 at 2.57 Å", "Al38–Al42 at 2.77 Å"], "unpaired_electrons_tried_in_either_method": [0], "starts": {"HSE06": 1, "r²SCAN": 21}, "largest_force_ev_per_angstrom": 0.017, "relaxed_positions_of_atoms_that_moved_over_0.15_angstrom": {"Al3": [7.92, 6.14, 5.05], "Al5": [5.67, 6.69, 2.67], "Al9": [9.64, 3.34, 1.04], "Al10": [8.62, 3.03, 4.83], "Al12": [8.6, 6.88, 2.41], "Al14": [3.35, 4.88, 10.21], "Al16": [1.99, 2.81, 1.41], "Al17": [3.44, 8.34, 3.69], "Al21": [6.76, 4.57, 1.37], "Al32": [8.51, 4.99, 9.16], "Al33": [4.84, 3.28, 3.03], "Al34": [5.72, 4.01, 5.33], "Al37": [4.85, 10.34, 2.43], "Al38": [0.77, 5.81, 0.37], "Al39": [6.3, 8.6, 5.03], "Al42": [2.69, 5.56, 2.37], "Al43": [4.89, 3.15, 8.09], "O45": [5.45, 4.95, 2.56], "O46": [2.12, 9.94, 4.54], "O47": [4.4, 1.42, 3.28], "O48": [7.52, 4.45, 5.07], "O49": [7.17, 6.32, 1.7], "O50": [10.21, 3.65, 4.91], "O53": [3.17, 9.43, 2.25], "O57": [4.83, 5.37, 5.99], "O59": [5.7, 8.25, 1.39], "O62": [0.56, 3.59, 2.26], "O63": [7.08, 4.91, 10.41], "O65": [0.83, 7.65, 10.46], "O72": [3.07, 3.79, 2.65], "O74": [9.88, 6.63, 1.28], "O75": [8.26, 7.25, 6.34], "O76": [7.16, 5.75, 8.18], "O81": [6.82, 10.02, 10.42], "O85": [8.25, 3.85, 2.01], "O93": [2.17, 2.67, 4.95], "O96": [1.92, 1.37, 2.46], "O97": [9.87, 4.71, 10.45], "O99": [5.02, 9.16, 3.95], "O107": [6.56, 7.03, 4.25], "O108": [5.95, 2.85, 1.59], "O109": [3.85, 6.87, 2.8]}}]}